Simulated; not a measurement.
{"formula": "Ca(OH)Cl", "space_group": "P6_3mc", "property": "point defect", "of": {"defect": "N on O's site"}, "method": {"name": "r²SCAN supercell at one k-point, searched from several starting structures in PBEsol, relaxed in VASP, given its energies by single points in our DFT code, corrected for its size, and set against HSE06's band edges", "program": "VASP 6.6.1 for the supercells' structures, with our DFT code for their energies, our DFT code for the band edges and the permittivity, and pydefect 0.10.1 for the correction", "known_error": "Twenty-four acceptors' levels were 0.26 eV from measured ones on average, and mostly too deep; formation energies were 0.5 eV off for Schottky and Frenkel pairs, nearly all in halides, and a like calculation of neutral oxygen vacancies was 0.8 eV off. All those tests but the oxygen vacancies' had VASP's energies for the supercells, and not our DFT code's. The cells weren't relaxed again in our DFT code, which would usually change the energies only slightly. A capture's relaxation and emission peak are more sensitive to that."}, "notes": ["Charges from +3 to −1 were calculated, in a supercell of 56 atoms whose images lie 10.2 Å apart. There, at one mean-value k-point, away from Γ, VASP relaxed 16 defect structures with PBEsol, and then, with r²SCAN, the best at each charge that the defect held. A relaxation stops, often at its first step in the second functional, once it is predicted to gain under 4 meV more in the first or 8 meV in the second, and that gain is counted. One that runs out of steps may have up to 50 meV left. The size correction (after Kumagai and Oba) uses a static permittivity of 6.2 to 7.0 by axis.", "The remaining notes are on the crystal's structure and ground state.", "The gap in r²SCAN is typically 20 to 30% too narrow, by our tests."], "structure": {"cell": {"a": 3.866, "c": 9.81}, "sites": [["Ca", "2b", "1/3", "2/3", 0], ["O", "2a", 0, 0, 0.0667], ["H", "2a", 0, 0, 0.1652], ["Cl", "2b", "1/3", "2/3", 0.3164]], "relaxed_in": "r²SCAN", "starting_structure": "a calculated one from the Materials Project"}, "values": {"host_band_gap_eV": 6.89, "stable_charges": null, "transition_levels": [{"charges": "+3/+2", "above_valence_band_eV": null, "below_conduction_band_eV": null}, {"charges": "+2/+1", "above_valence_band_eV": null, "below_conduction_band_eV": null}, {"charges": "+1/0", "above_valence_band_eV": 1.99, "below_conduction_band_eV": 4.91}, {"charges": "0/-1", "above_valence_band_eV": 3.51, "below_conduction_band_eV": 3.39}], "formation_energy_with_fermi_level_at_valence_band_top_eV": {"+3": null, "+2": null, "+1": null, "0": 3.71, "-1": 7.22}, "formation_energy_with_fermi_level_in_mid_gap_eV": 3.71, "growth_for_these_energies": {"favours_the_defect": "most", "chemical_potentials_from_elements_at_0_K_eV": {"N": -1.03, "O": -2.64}, "in_equilibrium_with": ["H₂ gas at 1000 K and 1 bar", "N₂ gas at 1000 K and 1 bar", "solid CaO from the Materials Project", "solid Ca₄OCl₆ from the Materials Project"]}, "unpaired_electrons": {"+3": null, "+2": null, "+1": null, "0": 1, "-1": 0}, "capture_of_a_carrier": {"charge_before": -1, "captures": "hole", "zero_phonon_line_eV": 3.51, "relaxation_energy_eV": 1.0, "mean_phonon_energy_meV": 49, "huang_rhys_factor": 20.5, "classical_barrier_to_nonradiative_capture_eV": 1.56, "emission_peak_if_radiative_eV": 2.5, "emission_width_at_300_K_eV": 0.61}}, "ground_state": {"method": "r²SCAN", "program": "our DFT code", "energy_above_hull_meV_per_atom": 0, "magnetic_order": "none"}, "notes_on_the_results": {"notes": ["Aligned by the mean electrostatic potential, HSE06's valence-band top lies 0.62 eV below r²SCAN's, and its conduction-band bottom 0.17 eV above r²SCAN's, whose gap is 6.11 eV with the supercell's settings. Unless it is said below, a deep level stays put while those edges move, so its depth changes by that edge's shift.", "The formation energies and levels are from single points in our DFT code with r²SCAN, at the same k-point, on the structures that VASP relaxed: the perfect cell's and the defect's at charges of +3, +2, +1, 0 and −1. The elements' energies are our DFT code's too, as the chemical potentials are. The structures, the spins, the orbitals that decide which states count and the relaxation that follows a capture are VASP's. So are r²SCAN's own gap and band edges above, and the energy by which the perfect crystal traps a carrier, which therefore compares only roughly with the energies here.", "At a charge of −1, it has 1 H at 1.03 Å, where O had 1 H at 0.97 Å. At a charge of 0, with one unpaired electron and 88% of the atoms' spin on one N, it has 1 H at 1.03 Å, where O had 1 H at 0.97 Å. At a charge of +1, it has 1 H at 1.03 Å, where O had 1 H at 0.97 Å, and lies 0.5 Å off the site, and one Cl atom has moved 1.1 Å towards the defect's site. At a charge of +2, with one unpaired electron and 78% of the atoms' spin on one N, it has 1 H at 1.04 Å, where O had 1 H at 0.97 Å, and lies 1.4 Å off the site. At a charge of +3, it has 1 H at 1.05 Å, where O had 1 H at 0.97 Å, and lies 2.3 Å off the site, and one H atom has moved 2.0 Å away from the defect's site.", "At a charge of −1 the defect can capture a hole from the valence-band top, which frees 3.51 eV. The atoms then move, by 2.6 amu^½ Å in mass-weighted distance, and give 1.00 eV to phonons, so the emission peaks at 2.50 eV. Of that relaxation, 0.43 eV is the correction for the cell's size, mostly for the ions' polarisation beyond it. The motion and its forces are only those within the cell. By the forces that set off that motion, the phonons' mean energy is 49 meV, and so the Huang–Rhys factor is 21. That makes the band 0.52 eV wide at half its height in the cold, and 0.61 eV at 300 K. The two states' parabolas cross 1.6 eV up, which is the classical barrier to capture without light. Any error in HSE06's gap passes into these energies. Stiff modes rule the phonons' mean energy, so the Huang–Rhys factor is a lower bound. The hole is taken from its band's edge, though by this method it first traps itself in this crystal, by 0.86 eV, which would lower the zero-phonon line by as much. In our tests in GaN, this method's emission peaks were 0.15 to 0.9 eV too low.", "Cl₂, H₂, N₂ and O₂ are taken as no richer than at 1000 K and 1 bar, and all else is at 0 K.", "The size correction reaches 2.6 eV, so the energy at a charge of +3 is less sure. By this method, the last hole at a charge of +3 is bound hardly more deeply, if at all, than one that traps itself in the perfect crystal, which gains 0.86 eV with its self-interaction avoided. So it may belong or pass to the host, and that charge may not be stable. At a charge of +3 it has moved so far that it is really an interstitial beside a vacancy. Only the nearest neighbours are listed, so longer bonds may be left out. HSE06 often makes so wide a gap too narrow, by a few tenths of an eV or, in the widest, by over 2 eV, so levels may lie further from one edge or both than is given, and one just inside the true gap may be missed. The edges' error also passes into the formation energies of charged states, and of those with a shallow or localised carrier.", "With two or more holes, this defect may have a lower structure than the search found, since the atoms around it can then bond or move in more ways than were tried. So the values that this is likeliest to change aren't given, and the others are for the structures that were found."]}, "run_times": {"this_property": ["Our DFT code, r²SCAN single point (8 atoms, 108 k-points): 7 s on 4 vCPUs (Intel Xeon).", "Our DFT code, HSE06 single point with band energies (8 atoms, 50 k-points, bands at 1 k-point): 7 s on 16 vCPUs (AMD EPYC).", "Our DFT code, r²SCAN single point with band energies (8 atoms, 192 k-points, bands at 4 k-points): 8 s on 4 vCPUs (Intel Xeon).", "Our DFT code, r²SCAN DFPT Γ-point phonons, permittivity and Born charges with their ground state (8 atoms, 108 k-points, further k-points of its own for the field's response): 23 s on 4 vCPUs (AMD EPYC).", "pydefect, finite-size charge corrections, 18 runs: 1 to 3 s each on 4 vCPUs (AMD EPYC), summing to 32 s.", "Our DFT code, r²SCAN single point, 6 runs (56 atoms, 1 k-point): from 16 s to 43 s (spin-polarised) on 4 vCPUs (Intel Xeon), summing to 2.5 min.", "Its runs, timed or not, include those on the perfect crystal, and any on an element, but not those behind its hull of competing phases."]}}